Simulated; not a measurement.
{"formula": "CaFeP2O7", "space_group": "P-1", "property": "electric field gradients and quadrupole couplings", "method": {"name": "r²SCAN+U (U = 2.5 eV on Fe)", "program": "dft", "known_error": "In our tests on 74 crystals, none a known magnet or with a U, 83 quadrupole couplings lay typically 10% from the measured ones, but small ones can be far off, and in four salts with nearly degenerate d orbitals Fe's Mössbauer splittings were mostly 1.6 to 3 times too large."}, "notes": ["The gradients are for atoms at rest. Vzz is the tensor's principal value of largest size. A coupling is the size of eQVzz/h, for the isotope's tabulated quadrupole moment Q (Stone, IAEA, INDC(NDS)-0833, 2021). A site's number counts its element's sites in the structure's order.", "The gradients are those of the magnetic state, whose order, uneven filling of the orbitals or slight distortion can give a site a gradient or an asymmetry that the structure's symmetry forbids. Where it makes a site's atoms differ, the largest is given. An NQR line leaves out the hyperfine field of that order, which would split it.", "The remaining notes are on the crystal's structure and ground state.", "In our tests on oxides, the gap in r²SCAN with a U missed measured ones by 0.5 eV on average, and was about as often too wide as too narrow.", "r²SCAN+U can choose the wrong magnetic order, or give one to a crystal that really has none."], "caution": "The crystal's structure or ground state is in some doubt; see the notes after the results.", "structure": {"cell": {"a": 6.505, "b": 6.561, "c": 6.508, "alpha": 87.37, "beta": 67.38, "gamma": 82.38}, "sites": [["Ca", "2i", 0.2363, 0.1187, 0.2945], ["Fe", "2i", 0.3962, 0.3545, 0.7244], ["P", "2i", 0.1361, 0.6252, 0.1779], ["P", "2i", 0.2705, 0.859, 0.7613], ["O", "2i", 0.1028, 0.3737, 0.6518], ["O", "2i", 0.1009, 0.7671, 0.9815], ["O", "2i", 0.1255, 0.9429, 0.637], ["O", "2i", 0.2422, 0.4137, 0.0759], ["O", "2i", 0.2919, 0.7293, 0.2503], ["O", "2i", 0.3812, 0.0227, 0.8266], ["O", "2i", 0.4527, 0.6822, 0.6406]], "relaxed_in": "r²SCAN+U (U = 2.5 eV on Fe)", "starting_structure": "a calculated one from the Materials Project"}, "values": {"sites": {"Ca": {"Vzz_1e21_V_per_m2": 3.86, "asymmetry": 0.37, "isotope": "43Ca", "quadrupole_coupling_size_MHz": 3.81, "highest_NQR_line_MHz": 0.805}, "Fe": {"Vzz_1e21_V_per_m2": 17.7, "asymmetry": 0.33}, "P1": {"Vzz_1e21_V_per_m2": 6.53, "asymmetry": 0.23}, "P2": {"Vzz_1e21_V_per_m2": 4.89, "asymmetry": 0.35}, "O1": {"Vzz_1e21_V_per_m2": 9.0, "asymmetry": 0.44, "Vzz_axis": "towards a neighbouring P", "isotope": "17O", "quadrupole_coupling_size_MHz": 5.57, "highest_NQR_line_MHz": 1.61}, "O2": {"Vzz_1e21_V_per_m2": 13.0, "asymmetry": 0.4, "Vzz_axis": "at 23° to its shortest bond (to P)", "isotope": "17O", "quadrupole_coupling_size_MHz": 8.02, "highest_NQR_line_MHz": 2.34}, "O3": {"Vzz_1e21_V_per_m2": 8.33, "asymmetry": 0.45, "Vzz_axis": "towards a neighbouring P", "isotope": "17O", "quadrupole_coupling_size_MHz": 5.15, "highest_NQR_line_MHz": 1.49}, "O4": {"Vzz_1e21_V_per_m2": 8.61, "asymmetry": 0.61, "Vzz_axis": "towards a neighbouring P", "isotope": "17O", "quadrupole_coupling_size_MHz": 5.33, "highest_NQR_line_MHz": 1.5}, "O5": {"Vzz_1e21_V_per_m2": 9.1, "asymmetry": 0.32, "Vzz_axis": "towards a neighbouring P", "isotope": "17O", "quadrupole_coupling_size_MHz": 5.63, "highest_NQR_line_MHz": 1.66}, "O6": {"Vzz_1e21_V_per_m2": 7.98, "asymmetry": 0.27, "Vzz_axis": "towards a neighbouring P", "isotope": "17O", "quadrupole_coupling_size_MHz": 4.94, "highest_NQR_line_MHz": 1.46}, "O7": {"Vzz_1e21_V_per_m2": 7.86, "asymmetry": 0.38, "Vzz_axis": "towards a neighbouring P", "isotope": "17O", "quadrupole_coupling_size_MHz": 4.86, "highest_NQR_line_MHz": 1.42}}}, "ground_state": {"method": "r²SCAN+U", "program": "dft", "energy_above_hull_meV_per_atom": 0, "magnetic_order": "antiferromagnetic"}, "notes_on_the_results": {"notes": ["By Löwdin's projections, O1's p orbital along the axis of Vzz holds 1.57 electrons, and the two across it 1.79 each on average; O2's p orbital along the axis of Vzz holds 1.49 electrons, and the two across it 1.81 each on average; O5's p orbital along the axis of Vzz holds 1.58 electrons, and the two across it 1.79 each on average. These counts move charge from anions to cations, so they compare only between sites with like neighbours, and to about 0.03 electron. In our tests such counts followed large changes of a gradient, but not always those of about 10%.", "The remaining notes are on the crystal's structure and ground state.", "The electrons with a U may settle in several states, and this is the lowest that a search found in this cell."]}, "run_times": {"this_property": ["r²SCAN+U single point with electric field gradients (44 atoms, 84 k-points, spin-polarised): 59 s on 16 vCPUs (AMD EPYC).", "r²SCAN+U single point (44 atoms, 84 k-points, spin-polarised): 1.9 min on 16 vCPUs (AMD EPYC).", "Together these used 47 vCPU-minutes."]}}